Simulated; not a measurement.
{"defect": "a dangling bond on C, backed by three C (a C on a Si site of the top layer)", "passivant": "Al in place of the C", "place": "1.1 Å into the 4H-SiC from interface 1, the Si face, (0001), of 4H-SiC under SiO₂", "stack": "SiO₂ on the polar faces of 4H-SiC (model 4)", "series": ["one dangling bond's passivants (at H183, a dangling bond on C, backed by three C (a C on a Si site of the top layer)) in a stack of SiO₂ on the polar faces of 4H-SiC (model 4), by the passivant"], "model": "The clean cell has 280 atoms and is 11.1 × 11.1 Å in the plane. It repeats 15 Å of 4H-SiC and 11 Å of amorphous SiO₂, with no vacuum. In the plane the 4H-SiC has r²SCAN's lattice constant (a = 3.078 Å). The film is one small, fully bonded network of about 2.3 g/cm³, which stands in for the glass. Interface 1 has 11 Si–O bonds to the film, with one C adatom on a hollow between three Si (the H3 site) and one C atom on a Si site of the top plane. Interface 2 has six C–Si and three C–O bonds to the film. The cell is one of 48 networks that were annealed by switching bonds under a model of springs, with eight H atoms on chosen sorts of site. The learned potential PET-MAD relaxed the lowest, and r²SCAN chose among eight for a low energy, a clean gap, a small field in the channel and a usual density. The cell was aged until 47 anneals and pushes with PET-MAD proposed nothing that r²SCAN put 0.01 eV lower. r²SCAN then relaxed its atoms and its period. A real interface has many local structures, and this is only one.", "method": "Plane-wave PAW DFT in our DFT code, with waves that fade out about a cutoff of 510 eV and end at 561, the one k-point (¼, ¼, ¼) and 0.01 eV of Gaussian smearing. The meta-GGA r²SCAN and the screened hybrid HSE06 each relaxed all the atoms, at a fixed lattice. The learned potential PET-MAD, which knows no charge, relaxed 11 starts of the bare defect and 17 with the passivant, and proposed their forms. Rough neutral single points, and then the relaxed states' orbitals, suggested which charges could be stable with the Fermi level between about -1.6 and 4.7 eV on HSE06's scale below. No charge past ±4 was tried, nor past ±2 in a cell that differs from the clean one only by an O atom or an added H. r²SCAN relaxed the likeliest forms, and any that were built by rule, with the charge +1, 0 or −1 when bare and +2, 0 or −2 with the passivant. HSE06 relaxed the lowest of them, and further starts. Each charge's lowest state was then solved again with a free spin and a search for lower electronic states. A charge counts only if it stays at the defect, and its periodic images are removed by this study's own solution of Komsa and Pasquarello's model for layered dielectrics. The single points are only of the charges that HSE06 holds. So small a cell can't show a shallow level. A layer's band edges are calculated apart, in the same functional on a k-mesh, and lined up by the potential at its inner atoms. They are the bulk material's, and lack a thin layer's confinement, though a monolayer's are those of the lone sheet. A crystal's have r²SCAN's shift from spin–orbit coupling, which nothing else has, and a glass's lie in the tails of its bands. No energy has vibrations or temperature.", "known_errors": "Against 10 measured activation energies of H₂'s reaction with dangling bonds and of the H's loss, with zero-point terms, HSE06 was 0.35 eV off on average (16% of their size). That missed our marks, but beat predicting no change between like cases. The others' mean misses were: HISS 0.36 eV (17%), r²SCAN 0.39 eV (18%). At the Si and Ge of a channel, its barriers counted from H₂ in the gas were on average 0.33 eV too low (21%), and its energies to free an H atom 0.48 eV too high (18%). Some of the measured barriers count from H₂ dissolved in the oxide, which could move that first error by 0.1 eV (6%) either way. Those are all in Si, SiGe, SiC or SiO₂, and no other material's, passivant's or step's energy was checked. r²SCAN's anharmonic X–H stretches were on average 2.6% from 12 measured ones, some of them on free surfaces. That failed our check, as it did no better between like cases than predicting no change. Against 10 measured levels of dangling bonds at Si and SiC under SiO₂, HSE06 was 0.58 eV off on average (28% of the gap). That failed our check, as it did no better between like cases than predicting no change. On Si its +1/0 levels were on average 0.31 eV too low (28%), and its 0/−1 levels 0.13 eV too high (12%). On SiC those of a C adatom over a second-layer C, which may not be the measured centre, were 2.01 eV too high (62%). On the hollow site, which was tried afterwards, its +1/0 level was 0.43 eV too low (13%), and its 0/−1 level 0.92 eV too high (28%). Against 46 measured levels of main-group defects in bulk crystals, placed in the middle of such stacks' channels, HSE06 gave a value for 43, and was 0.13 eV off on average (7% of the gap). That missed our marks, but beat predicting no change between like cases. Against 24 measured levels of transition metals placed likewise, HSE06 was 0.18 eV off on average (13% of the gap). That passed our check. Against 9 measured levels in insulators, which are less surely assigned, HSE06 gave a value for 7, and was 0.54 eV off on average (8% of the insulator's calculated gap), mostly too low. That missed our marks, but beat predicting no change between like cases. Against 36 measured valence offsets at insulators, HSE06 was 0.73 eV off on average (36% of their size), mostly too low. That missed our marks, but beat predicting no change between like cases. HSE06's isotropic hyperfine couplings were a median of 22% from 9 measured ones. That missed our marks, but beat predicting no change between like cases. This stack's HSE06 barrier for holes from 4H-SiC into amorphous SiO₂, at its (0001) face, is 0.30 eV (11%) under the median of 4 laboratories' measurements, which span 1.1 eV. This stack's HSE06 barrier for electrons from the valence edge of 4H-SiC into amorphous SiO₂, at its (0001) face, is 1.05 eV (18%) under one laboratory's measurement. A 4×4 k-mesh moved r²SCAN's formation energies of seven defects by up to 0.03 eV (about 1%) in a stack on Si that is 12 Å wide, and a Si vacancy's by 0.18 eV (about 5%) in one of 11 Å. The search for forms had one round unless the method says two, and it can miss a lower one, above all in a glass. After one round, a harder search put some charge over 0.1 eV lower in r²SCAN in 18 of 70 random defects, by 0.55 eV on average (19% of those formation energies) and up to 1.3. After two, a third round did so in 8 of 50 others, by 0.47 eV on average (23% of those formation energies) and up to 1.0. A state with fewer than two unpaired electrons had our DFT code's light search for lower electronic states, and its standard one lowered none of 180 such states. In 139 defects, VASP's r²SCAN levels on the same structures differed by 0.02 eV on average (0.8% of the first layer's HSE06 gap). In 73 cases drawn at random, a wider search from another seed found a passivated form over 0.1 eV lower in r²SCAN for 21, by up to 3.44 eV (74% of its binding energy). In 69 cases, VASP's r²SCAN binding energy on the same structures differed by 0.03 eV on average (0.5%).", "notes": ["Bare: At a level outside the gap of 4H-SiC, one of the two charges would in time give its carrier to those bands. It stays at the defect here, since this thin cell's gap is wider or its own atoms hold it.", "With the passivant: Other charges were tried only in r²SCAN, which gave none that HSE06 took up. This cell can't show a shallow level."], "conventions": "Edges, levels and orbitals count from each functional's own valence edge of 4H-SiC, where that layer comes nearest to the bare defect. A built-in field makes that edge vary with depth, which moves any energy that changes the charge. A binding energy is what it takes to remove the passivant, and a reaction energy is negative where passivation gives energy off. A solid element has its r²SCAN structure, a dense k-mesh, and no spin unless it's Cr, Mn, Fe, Co or Ni. A hybrid's energy for a metal is a doubtful zero, as the program often warned there of an unstable state, and its search lowered Co and Ni by 0.1 to 0.3 eV an atom. An energy at an edge or at mid-gap has the Fermi level there in 4H-SiC, and each defect in its lowest held charge. Atoms keep their numbers in the clean stack, added ones follow those, and z runs across the layers. Each near atom is at its periodic image nearest the defect, so a bond may cross the cell's edge. An IAO charge is an atom's charge in our DFT code's intrinsic atomic orbitals.", "band_edges_eV": {"HSE06": {"4H-SiC": {"valence": 0.0, "conduction": 3.13}, "amorphous SiO₂": {"valence": -2.52, "conduction": 4.95}}, "HISS": {"4H-SiC": {"valence": 0.0, "conduction": 3.67}, "amorphous SiO₂": {"valence": -2.87, "conduction": 5.67}}, "TASK": {"4H-SiC": {"valence": 0.0, "conduction": 2.96}, "amorphous SiO₂": {"valence": -2.3, "conduction": 6.19}}, "r²SCAN": {"4H-SiC": {"valence": 0.0, "conduction": 2.6}, "amorphous SiO₂": {"valence": -2.1, "conduction": 4.26}}, "G₀W₀ from HSE06, in the bulk crystal, on HSE06's scale, with no like correction to the defect's levels": {"known_error": "G₀W₀'s edges aren't shown to be better than the hybrids'. It has no vertex terms or vibrations, its gap of Si is 1.41 eV, or 26% over the 1.12 measured at room temperature, and a start from r²SCAN made seven crystals' gaps 6 to 15% narrower.", "4H-SiC": {"valence": -0.68, "conduction": 3.01}}}, "reaction_energy_at_mid-gap_eV": {"exchanging atoms with fcc Al and graphite": {"HSE06": -3.34, "HISS": -3.71, "r²SCAN": -3.33}}, "effect on the gap of 4H-SiC": {"bare, it has a deep level in the gap; with the passivant, it is neutral across the gap": ["HSE06", "HISS", "r²SCAN"]}, "lowest_held_charges_as_the_Fermi_level_rises_through_that_gap": {"bare": {"HSE06": ["+1", "0"], "HISS": ["+1", "0"], "TASK": ["+1", "0"], "r²SCAN": ["+1", "0"]}, "passivated": {"HSE06": ["0"], "HISS": ["0"], "r²SCAN": ["0"]}}, "charge_transition_levels_eV": {"bare": {"+1/0": {"HSE06": 1.48, "HISS": 1.66, "TASK": 1.17, "r²SCAN": 1.05}, "0/−1": {"HSE06": 3.35, "HISS": 3.95, "TASK": 3.08, "r²SCAN": 2.87}}, "passivated": "No deep level was found."}, "agreement_of_the_functionals": {"all_give_the_reaction_with_the_elements_one_sign": true, "all_give_one_effect_on_the_gap": true}, "bare_at_mid-gap_in_HSE06": [{"charge": "0", "net_spin_moment_mu_B": 1, "atoms": [{"atom": "C169", "bonds_angstrom": {"C153": 1.575, "C152": 1.575, "C155": 1.578}, "bond_angles_degrees": [117.2, 117.7, 117.8], "iao_charge": 0.01, "iao_charge_in_the_clean_stack": -0.1}], "largest_move_of_a_host_atom_angstrom": {"within 5 Å": 0.17, "beyond": 0.01}, "hirshfeld_spins": {"C169": 0.57}, "hyperfine_couplings_MHz": [{"atom": "C169", "isotope": "C-13", "isotropic": 177.4, "principal_values": [105.4, 105.4, 321.3]}, {"atom": "Si137", "isotope": "Si-29", "isotropic": -73.7, "principal_values": [-85.5, -68.0, -67.5]}, {"atom": "Si140", "isotope": "Si-29", "isotropic": -73.6, "principal_values": [-85.3, -68.1, -67.5]}, {"atom": "C153", "isotope": "C-13", "isotropic": -19.7, "principal_values": [-21.7, -20.1, -17.3]}], "localised_orbitals": [{"eV": 1.12, "spin": "up", "filling": 1.0, "share_on_the_near_atoms": 0.83, "largest_shares": {"C169": 0.44}}], "included_correction_for_periodic_images_eV": 0.0}], "passivated_in_HSE06": [{"charge": "0", "net_spin_moment_mu_B": 0, "atoms": [{"atom": "Al281", "bonds_angstrom": {"C152": 1.913, "C153": 1.914, "C155": 1.915}, "bond_angles_degrees": [116.5, 116.8, 118.0], "iao_charge": 0.98}], "new_bonds_angstrom": {"C152–Al281": 1.91, "C153–Al281": 1.91, "C155–Al281": 1.91}, "largest_move_of_a_host_atom_angstrom": {"within 5 Å": 0.31, "beyond": 0.05}, "included_correction_for_periodic_images_eV": 0.0, "near_atoms_angstrom": {"Al281": [0.0, 0.0, 0.0], "C152": [-0.44, -1.83, -0.32], "C153": [-1.37, 1.29, -0.36], "C155": [1.82, 0.51, -0.31], "C124": [0.01, 0.0, -2.81], "Si140": [1.74, 0.5, -2.21], "Si137": [-0.43, -1.76, -2.22], "Si138": [-1.31, 1.25, -2.24], "Si173": [2.1, 2.24, 0.23], "Si166": [-2.16, -2.22, 0.2], "Si170": [-0.89, 2.97, 0.2], "Si167": [-3.0, 0.75, 0.3], "Si177": [0.84, -3.01, 0.3], "Si172": [3.05, -0.72, 0.34], "O225": [-2.93, 0.44, 1.93], "O233": [1.9, 2.35, 1.85], "C158": [0.82, 3.43, -0.4]}}], "charges_tried_and_not_held_with_the_passivant": {"r²SCAN": {"+2": "a hole lay in the stack's own filled states, wholly or in part", "−2": "an electron lay in the stack's own empty states, wholly or in part"}}, "run_times": ["r²SCAN relaxation in our DFT code, 4 runs (279 to 280 atoms): 35 to 208 s each on 16 vCPUs (AMD EPYC, Intel Xeon).", "search of the defect's forms with the learned potential PET-MAD, 2 runs (279 atoms): 244 to 322 s each on 16 vCPUs (AMD EPYC, Intel Xeon).", "r²SCAN single point with a search for lower states in our DFT code, 4 runs (279 to 280 atoms): 97 to 285 s each on 16 vCPUs (AMD EPYC, Intel Xeon).", "r²SCAN rough single points on the proposed forms in our DFT code, 3 runs (279 atoms): 91 to 110 s each on 16 vCPUs (Intel Xeon).", "HSE06 relaxation in our DFT code (280 atoms): 266 s on 16 vCPUs (AMD EPYC).", "HSE06 single point with a search for lower states in our DFT code, 4 runs (279 to 280 atoms): 32 to 41 s each on one H200.", "HSE06 relaxation in our DFT code, 3 runs (279 atoms): 14 to 23 s each on one H200.", "HISS single point with a search for lower states in our DFT code, 4 runs (279 to 280 atoms): 43 to 75 s each on one H200.", "TASK single point with a search for lower states in our DFT code, 4 runs (279 to 280 atoms): 117 to 280 s each on 16 vCPUs (AMD EPYC, Intel Xeon).", "r²SCAN relaxation in our DFT code, 6 runs (279 atoms): 10 to 13 s each on one H100.", "r²SCAN single point with a search for lower states in our DFT code (279 atoms): 13 s on one H100.", "HSE06 relaxation in our DFT code (279 atoms): 15 s on one H100.", "HSE06 single point with a search for lower states in our DFT code (279 atoms): 31 s on one H100.", "HISS single point with a search for lower states in our DFT code (279 atoms): 45 s on one H100."]}